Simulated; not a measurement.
{"title": "HF splitting its H–F bond over HfF₅ and O, with a second HF as the proton's relay, on amorphous HfO₂ with 6.7 F per nm², at site 1", "sort": "a cation's further halogenation", "process": "chemical etching, by neutral molecules or atoms in a vacuum, with no ions, light or solvent", "equation": "*HfF₅ + *O + HF(g) + HF(g) → *HfF₅–F + *O–H + HF(g)", "notation": "A star marks an atom that is bound to the rest of the solid, a dot a dangling bond, and (g) one molecule or atom in the gas. A cation is written with every halogen that touches it, shared ones included, and without its other anions, so that isn't its valence.", "surface": "amorphous HfO₂ with 6.7 F per nm². The values are those of this slab's site 1 alone, and a glass's other sites can differ widely, even with the same formula.", "molecules": ["HF, hydrogen fluoride"], "series": [{"series": "A molecule parts over two of the surface's atoms (the etchant: HF; the surface: amorphous HfO₂ with 6.7 F per nm²; the site: 1; the cation's halogens: F₅; the atoms to which its halves are drawn: Hf and O)", "what_changes": "the proton's relay", "here": "HF"}, {"series": "A molecule parts over two of the surface's atoms (the etchant: HF; the proton's relay: HF; the cation's halogens: F₅; the atoms to which its halves are drawn: a cation and O)", "what_changes": "the surface and its site", "here": "amorphous HfO₂ with 6.7 F per nm²; site 1, Hf and O"}], "method": {"slab": "The slab was cut from a glass that the learned potential PET-MAD-S 1.6 quenched from the melt, and that r²SCAN+rVV10 relaxed to zero stress. Its lower part is held, and carries three split water molecules. That potential placed the water, and annealed the slab, and r²SCAN+rVV10 then chose among several forms. The top's F atoms took the places of the hydroxyls from four split water molecules. For this record DFT relaxed all but the 49 held atoms of the slab's 97 (Hf₂₈H₆O₅₅F₈), in a periodic cell of 11.05 by 10.82 Å at 92° (1.19 nm²) that is 27.5 Å high.", "dft": "Plane-wave PAW DFT, with a cutoff of 570 eV (around which the plane waves fade out), the Γ point alone, Gaussian smearing of 0.01 eV and a dipole correction. Each gas is one molecule in a box, at the same cutoff. Structures were converged on r²SCAN+rVV10's own forces, to 0.03 eV/Å unless a doubt says otherwise, by our optimiser, in which a learned potential only chooses the next point. Each energy is then a single point with a search for lower electronic states, magnetic ones included. The values in HSE06-D3(BJ), rev-vdW-DF2, RPBE and ωB97M-V are such single points on r²SCAN+rVV10's structures, and not those methods' own minima or saddles. RPBE has no dispersion term, so can put a state that dispersion binds, as it does a large adsorbed molecule, far too high.", "search": "Paths were searched with the potential PET-MAD (PET-MAD-S 1.6, learned from r²SCAN without spin), with D3(BJ) added. From 2 choices of reacting atoms it relaxed 164 poses with the bonds half made, tried to climb from 27 of them to saddles, and drove the bonds from 16 other starts, and found 10 paths, repeats included. The choices were of these sorts: over two bonded atoms; over two atoms that aren't bonded. 5 of the lowest paths were then tried in DFT. The record gives one that runs downhill from the gas if there is one, and otherwise the lowest, preferring those without side reactions. Each saddle has a negative curvature in DFT, and was followed down on both sides. A lower path, or another reaction altogether, may exist. Any barrier between the gas and the path's start wasn't searched for in DFT. Beside those counts, a second search from 38 new starts, with another learned potential, offered DFT two further paths. DFT also relaxed an adsorbed form that an earlier search had met on this surface, for this step or another. That gave the adsorbed complex.", "zero_point_terms": "They are harmonic, from the vibrations of 15 atoms at and around the reacting bonds, with all the others held.", "warnings": "The optimiser's points go through the program's interface for dynamics, which can warn of a trajectory's energy whenever the search jumps to an unrelated structure. A real change of electronic state at a given structure shows against its single point, and is then listed as a doubt."}, "known_errors": ["This sort of step hasn't been checked against measurements. Where 17 saddles from the same search were set against experiments, mostly for small molecules on silicon and metals, r²SCAN+rVV10's energy from the gas was off by 0.38 eV on average (70% of their mean size), and too low in 16.", "In a random 44 steps with a whole barrier, a harder search from another seed moved that by a mean 0.04 eV (3%), and lowered no highest saddle by over 0.05 eV, but in two it found only a barrier 0.3 or 0.5 eV (5 or 48%) higher. Of eight with a partial or stray path, it lowered one by 1.05 eV (75% of those barriers' mean). Of 11 with no barrier, it gave a saddle in one. ", "Energies are electronic ones, extrapolated to no smearing, with no zero-point, thermal or entropy terms and no spin–orbit coupling. They hold for this slab and coverage, and the slab's size wasn't varied for this case."], "doubts": ["This is one patch of 1.2 nm² of one glass, whose sites differ from each other and from other patches'.", "Some of these results are doubtful; see the notes after them."], "reacting_bonds": {"mechanism_searched": "The molecule's F goes to Hf. Its H goes to O. The proton goes by way of a second HF, which takes it and gives up one of its own.", "site_and_mechanism": "over two atoms that aren't bonded", "bonds_to_form": ["Hf55–F98", "F100–H99", "O78–H101"], "bonds_to_break": ["F98–H99", "F100–H101"]}, "outcome": "Three saddles were found on the path. The step's largest rise is from the adsorbed complex to the products apart.", "values": [{"quantity": "barrier", "definition": "The energy of saddle 1 less that of the adsorbed complex. It's the path's largest rise from a minimum to a later saddle. The path itself starts 0.55 eV above the latter, and no barrier between those two was calculated.", "eV": {"r²SCAN+rVV10": 0.82, "HSE06-D3(BJ)": 0.74, "rev-vdW-DF2": 0.73, "RPBE": 0.52, "ωB97M-V": 0.77}, "agreement": "The slab's 4 methods with dispersion span 0.09 eV, or 11% of r²SCAN+rVV10's value.", "zero_point_term_to_add_eV": {"r²SCAN+rVV10": -0.02}}, {"quantity": "saddle's energy from the gas", "definition": "The energy of saddle 1 less that of the reactants apart. It's negative where the saddle lies below the gas's level.", "eV": {"r²SCAN+rVV10": -1.01, "HSE06-D3(BJ)": -0.81, "rev-vdW-DF2": -0.75, "RPBE": -0.09, "ωB97M-V": -0.84}, "agreement": "The slab's 4 methods with dispersion agree on the sign, and span 0.26 eV, or 26% of r²SCAN+rVV10's value. RPBE, without dispersion, has the same sign as r²SCAN+rVV10.", "zero_point_term_to_add_eV": {"r²SCAN+rVV10": 0.12}}, {"quantity": "reverse barrier", "definition": "The energy of saddle 1 less that of intermediate 3. It's the largest such rise on the way back from the path's end. Each method takes its own largest such value, among the sound states that it calculated, so in RPBE it's from the path's end to saddle 1.", "eV": {"r²SCAN+rVV10": 0.66, "HSE06-D3(BJ)": 0.56, "rev-vdW-DF2": 0.57, "RPBE": 0.68, "ωB97M-V": 0.66}, "agreement": "The slab's 4 methods with dispersion span 0.10 eV, or 15% of r²SCAN+rVV10's value.", "zero_point_term_to_add_eV": {"r²SCAN+rVV10": -0.06}}, {"quantity": "largest rise", "definition": "Each method's own largest rise from one state to a later one, between the reactants and the products, among the states that it calculated. In r²SCAN+rVV10 it's from the adsorbed complex to the products apart. In r²SCAN+rVV10 its surface after the step lies 0.49 eV above the lowest product found, so a better way to the gas may need up to that much less.", "eV": {"r²SCAN+rVV10": 1.25, "HSE06-D3(BJ)": 1.14, "rev-vdW-DF2": 1.05, "RPBE": 0.59, "ωB97M-V": 1.04}, "agreement": "The slab's 4 methods with dispersion span 0.21 eV, or 17% of r²SCAN+rVV10's value.", "zero_point_term_to_add_eV": {"r²SCAN+rVV10": -0.06}}, {"quantity": "adsorption energy", "definition": "The energy of the adsorbed complex less that of the reactants apart. It's negative where the gas binds, before it reacts. Only places near the reacting sites were searched.", "eV": {"r²SCAN+rVV10": -1.83, "HSE06-D3(BJ)": -1.55, "rev-vdW-DF2": -1.48, "RPBE": -0.61, "ωB97M-V": -1.61}, "agreement": "The slab's 4 methods with dispersion agree on the sign, and span 0.35 eV, or 19% of r²SCAN+rVV10's value. RPBE, without dispersion, has the same sign as r²SCAN+rVV10.", "zero_point_term_to_add_eV": {"r²SCAN+rVV10": 0.14}}, {"quantity": "reaction energy", "definition": "The energy of the products apart less that of the reactants apart. It's negative where the step releases energy. The surface after was relaxed from this path's end, and may not be in its lowest form.", "eV": {"r²SCAN+rVV10": -0.58, "HSE06-D3(BJ)": -0.41, "rev-vdW-DF2": -0.44, "RPBE": -0.18, "ωB97M-V": -0.58}, "agreement": "The slab's 4 methods with dispersion agree on the sign, and span 0.17 eV, or 29% of r²SCAN+rVV10's value. RPBE, without dispersion, has the same sign as r²SCAN+rVV10.", "zero_point_term_to_add_eV": {"r²SCAN+rVV10": 0.08}}, {"quantity": "reaction energy to the lowest product found", "definition": "The same equation's energy, to the lowest product found, which another step's search on this surface had reached, and DFT relaxed again here. No path to that product was calculated. This case's series take this value. In it Hf55 is bonded to F97, F98, O81, F70, F72, F96 and F94; O75 is bonded to H101, Hf60, Hf64 and Hf79; O81 is bonded to Hf84, Hf55, Hf79 and Hf24; F98 is bonded to Hf55 and Hf79; H101 is bonded to O75. The lowest product also has Hf74–F95 parted, which its energy includes.", "eV": {"r²SCAN+rVV10": -1.07, "HSE06-D3(BJ)": -0.93, "rev-vdW-DF2": -0.8, "RPBE": -0.28, "ωB97M-V": -1.03}, "agreement": "The slab's 4 methods with dispersion agree on the sign, and span 0.27 eV, or 25% of r²SCAN+rVV10's value. RPBE, without dispersion, has the same sign as r²SCAN+rVV10."}, {"quantity": "reaction energy before anything leaves", "definition": "The energy of the path's end less that of the reactants apart.", "eV": {"r²SCAN+rVV10": -1.52, "HSE06-D3(BJ)": -1.32, "rev-vdW-DF2": -1.31, "RPBE": -0.77, "ωB97M-V": -1.42}, "agreement": "The slab's 4 methods with dispersion agree on the sign, and span 0.21 eV, or 14% of r²SCAN+rVV10's value. RPBE, without dispersion, has the same sign as r²SCAN+rVV10.", "zero_point_term_to_add_eV": {"r²SCAN+rVV10": 0.16}}, {"quantity": "desorption energy of what leaves", "definition": "The energy of the products apart less that of the path's end. It includes the surface's relaxation afterwards, and no barrier to it was searched for. In r²SCAN+rVV10 its surface after the step lies 0.49 eV above the lowest product found, so a better way to the gas may need up to that much less.", "eV": {"r²SCAN+rVV10": 0.94, "HSE06-D3(BJ)": 0.91, "rev-vdW-DF2": 0.87, "RPBE": 0.59, "ωB97M-V": 0.85}, "agreement": "The slab's 4 methods with dispersion agree on the sign, and span 0.09 eV, or 10% of r²SCAN+rVV10's value. RPBE, without dispersion, has the same sign as r²SCAN+rVV10.", "zero_point_term_to_add_eV": {"r²SCAN+rVV10": -0.08}}], "rate_constants": {"about": "log₁₀ of rates in s⁻¹ over one saddle at one site, by harmonic transition-state theory. Each takes its method's energies, and r²SCAN+rVV10's quantum vibrations of the atoms that the zero-point terms cover, with those under 50 cm⁻¹ raised to that. The spread is that of the methods with dispersion. It isn't the whole error, since tunnelling, other paths, anharmonic motion and the other atoms' entropy are left out. None is given where a barrier is too low for the theory, or from a molecule that the method binds by under 3kT. They haven't been checked against measurements, and aren't rates of growth or etching.", "tables": [{"of": "From the adsorbed complex over saddle 1. The molecule can desorb instead, so this doesn't rank gases by how readily they react. The products lie above this saddle, so the whole step can be far slower.", "rates": [{"celsius": 25, "log10_per_second": {"r²SCAN+rVV10": -0.1, "HSE06-D3(BJ)": 1.3, "rev-vdW-DF2": 1.5, "RPBE": 5.1, "ωB97M-V": 0.8}, "spread_in_decades": 1.6}, {"celsius": 250, "log10_per_second": {"r²SCAN+rVV10": 6.1, "HSE06-D3(BJ)": 6.9, "rev-vdW-DF2": 7.0, "RPBE": 9.0, "ωB97M-V": 6.6}, "spread_in_decades": 0.9}, {"celsius": 600, "log10_per_second": {"r²SCAN+rVV10": 9.4, "HSE06-D3(BJ)": 9.9, "rev-vdW-DF2": 9.9, "RPBE": 11.1, "ωB97M-V": 9.7}, "spread_in_decades": 0.5}]}, {"of": "Backwards from intermediate 3 over saddle 1. The molecule can desorb instead, so this doesn't rank gases by how readily they react. In RPBE another of the path's rises is larger, so there the step can be slower than this.", "rates": [{"celsius": 25, "log10_per_second": {"r²SCAN+rVV10": 3.3, "HSE06-D3(BJ)": 5.0, "rev-vdW-DF2": 4.8, "RPBE": 6.1, "ωB97M-V": 3.3}, "spread_in_decades": 1.7}, {"celsius": 250, "log10_per_second": {"r²SCAN+rVV10": 8.0, "HSE06-D3(BJ)": 8.9, "rev-vdW-DF2": 8.8, "RPBE": 9.6, "ωB97M-V": 8.0}, "spread_in_decades": 0.9}, {"celsius": 600, "log10_per_second": {"r²SCAN+rVV10": 10.5, "HSE06-D3(BJ)": 11.1, "rev-vdW-DF2": 11.0, "RPBE": 11.5, "ωB97M-V": 10.5}, "spread_in_decades": 0.6}]}]}, "notes": ["Where two minima follow each other on the path, the saddle between them wasn't located. They can differ in conformation or in bonding."], "states": {"about": "All of these are r²SCAN+rVV10's, unless a key names another method. An atom's number is its place in the cell, and a bonded neighbour is any atom within about 1.3 times the sum of the covalent radii, which at a saddle can be a mere contact. Energies count from the surface before the step, with any arriving gas far away. An imaginary wavenumber is from DFT's curvature along a direction that the optimiser's model gave, so its size is a lower limit. Stiff vibrations are the harmonic ones above 1300 cm⁻¹, of the atoms around the reacting bonds alone. A slab's gap and edges are those of the whole thin slab at its k-points, surface states and underside included, so they aren't the material's own. Where a molecule has no bound empty level, its LUMO is a state of its box. The dipole is the whole cell's, and is positive where its positive end is on top.", "in_order": [{"state": "the surface before the step", "is": "a minimum", "bonded_neighbours_Å": {"Hf55": "F97 1.89, F72 2.06, F96 2.09, F70 2.15, F94 2.16, O81 1.96", "O78": "Hf62 2.03, Hf79 2.15, Hf84 2.16"}, "bader_charges_e": {"Hf55": 2.81, "O78": -1.35}, "gap_eV": {"r²SCAN+rVV10": 4.34, "HSE06-D3(BJ)": 5.45}, "band_edges_from_the_vacuum_eV": {"r²SCAN+rVV10": {"highest_filled": -7.09, "lowest_empty": -2.74}, "HSE06-D3(BJ)": {"highest_filled": -7.78, "lowest_empty": -2.34}}, "dipole_e_Å": -0.4}, {"state": "the first arriving gas", "is": "a molecule of HF", "lengths_Å": {"F98–H99": 0.92}, "stiff_vibrations_per_cm": [4095], "bonded_neighbours_Å": {"F98": "H99 0.92", "H99": "F98 0.92"}, "bader_charges_e": {"F98": -0.72, "H99": 0.72}, "homo_lumo_gap_eV": {"r²SCAN+rVV10": 9.73, "HSE06-D3(BJ)": 10.74}}, {"state": "the second arriving gas", "is": "a molecule of HF", "lengths_Å": {"F100–H101": 0.92}, "stiff_vibrations_per_cm": [4095], "bonded_neighbours_Å": {"F100": "H101 0.92", "H101": "F100 0.92"}, "bader_charges_e": {"F100": -0.72, "H101": 0.72}, "homo_lumo_gap_eV": {"r²SCAN+rVV10": 9.73, "HSE06-D3(BJ)": 10.74}}, {"state": "the adsorbed complex", "is": "a minimum off the path, the lowest that was found with the gas whole, which may lie at another site", "energy_eV": -1.83, "lengths_Å": {"F100–H99": 2.48, "F98–H99": 1.07, "F100–H101": 0.96, "F98–Hf74": 2.15, "F100–Hf73": 2.38}, "stiff_vibrations_per_cm": [1772, 3275], "bonded_neighbours_Å": {"Hf73": "O59 2.00, O63 2.03, O76 2.06, O66 2.18, O67 2.41, F77 2.07, F100 2.38", "Hf74": "O51 1.98, O66 2.04, O58 2.04, F98 2.15, F82 2.18, F95 2.21, F72 2.21", "F98": "H99 1.07, Hf74 2.15", "H99": "F98 1.07, F77 1.23", "F100": "H101 0.96, Hf73 2.38", "H101": "F100 0.96"}, "bader_charges_e": {"Hf73": 2.74, "Hf74": 2.8, "F98": -0.76, "H99": 0.74, "F100": -0.78, "H101": 0.77, "sum over the atoms from the gas": -0.03}, "gap_eV": {"r²SCAN+rVV10": 4.36, "HSE06-D3(BJ)": 5.46}, "dipole_e_Å": -0.48, "other_bonds_since_the_reactants": "Hf73–F100, Hf74–F98 and F77–H99 formed, and Hf74–F77 parted"}, {"state": "the path's start", "is": "a minimum", "energy_eV": -1.28, "lengths_Å": {"Hf55–F98": 3.81, "F100–H99": 2.84, "O78–H101": 2.69, "F98–H99": 0.97, "F100–H101": 0.98}, "other_bonds_since_the_reactants": "Hf84–F100 formed"}, {"state": "saddle 1", "is": "a saddle", "energy_eV": -1.01, "lengths_Å": {"Hf55–F98": 3.9, "F100–H99": 2.83, "O78–H101": 1.43, "F98–H99": 0.94, "F100–H101": 1.02}, "angles_deg": {"H99–F98–Hf55": 36, "F98–H99–F100": 74, "H101–F100–H99": 69, "F100–H101–O78": 142}, "imaginary_wavenumber_per_cm": 109, "stiff_vibrations_per_cm": [2404, 3757], "bonded_neighbours_Å": {"Hf55": "F97 1.93, F72 2.06, F96 2.09, F94 2.10, F70 2.16, O81 1.93", "O78": "Hf62 2.03, Hf79 2.13, Hf84 2.39", "F98": "H99 0.94", "H99": "F98 0.94", "F100": "H101 1.02, Hf84 2.24", "H101": "F100 1.02"}, "bader_charges_e": {"Hf55": 2.81, "O78": -1.35, "F98": -0.76, "H99": 0.74, "F100": -0.75, "H101": 0.72}, "gap_eV": {"r²SCAN+rVV10": 4.36, "HSE06-D3(BJ)": 5.47}, "dipole_e_Å": -0.52, "other_bonds_since_the_reactants": "Hf84–F100 formed"}, {"state": "intermediate 1", "is": "a minimum", "energy_eV": -1.46, "lengths_Å": {"Hf55–F98": 3.85, "F100–H99": 2.88, "O78–H101": 0.98, "F98–H99": 0.94, "F100–H101": 1.79}, "other_bonds_since_the_reactants": "Hf84–F100 formed, and O78–Hf84 parted"}, {"state": "saddle 2", "is": "a saddle", "energy_eV": -1.37, "lengths_Å": {"Hf55–F98": 2.94, "F100–H99": 3.25, "O78–H101": 0.98, "F98–H99": 0.94, "F100–H101": 1.65}, "angles_deg": {"H99–F98–Hf55": 71, "F98–H99–F100": 56, "H101–F100–H99": 74, "F100–H101–O78": 140}, "imaginary_wavenumber_per_cm": 79, "stiff_vibrations_per_cm": [3390, 3748], "bonded_neighbours_Å": {"Hf55": "F97 1.93, F72 2.04, F96 2.06, F94 2.09, F70 2.18, O81 2.00", "O78": "H101 0.98, Hf62 2.10, Hf79 2.13", "F98": "H99 0.94", "H99": "F98 0.94", "F100": "Hf84 1.98", "H101": "O78 0.98"}, "bader_charges_e": {"Hf55": 2.84, "O78": -1.33, "F98": -0.76, "H99": 0.75, "F100": -0.75, "H101": 0.66}, "gap_eV": {"r²SCAN+rVV10": 4.36, "HSE06-D3(BJ)": 5.47}, "dipole_e_Å": -0.45, "other_bonds_since_the_reactants": "Hf84–F100 formed, and O78–Hf84 parted"}, {"state": "intermediate 2", "is": "a minimum", "energy_eV": -1.43, "lengths_Å": {"Hf55–F98": 2.38, "F100–H99": 3.4, "O78–H101": 0.99, "F98–H99": 0.95, "F100–H101": 1.59}, "other_bonds_since_the_reactants": "Hf84–F100 formed, and O78–Hf84 parted"}, {"state": "intermediate 3", "is": "a minimum", "energy_eV": -1.67, "lengths_Å": {"Hf55–F98": 2.21, "F100–H99": 1.31, "O78–H101": 0.98, "F98–H99": 1.03, "F100–H101": 1.66}, "stiff_vibrations_per_cm": [2157, 3530], "bonded_neighbours_Å": {"Hf55": "F97 1.90, F72 2.07, F96 2.09, F94 2.12, F70 2.19, F98 2.21, O81 2.13", "O78": "H101 0.98, Hf62 2.09, Hf79 2.15", "F98": "H99 1.03, Hf55 2.21", "H99": "F98 1.03", "F100": "Hf84 2.17", "H101": "O78 0.98"}, "bader_charges_e": {"Hf55": 2.87, "O78": -1.33, "F98": -0.76, "H99": 0.74, "F100": -0.77, "H101": 0.65}, "gap_eV": {"r²SCAN+rVV10": 4.36, "HSE06-D3(BJ)": 5.47}, "dipole_e_Å": -0.61, "other_bonds_since_the_reactants": "Hf84–F100 formed, and O78–Hf84 parted"}, {"state": "saddle 3", "is": "a saddle", "energy_eV": -1.45, "lengths_Å": {"Hf55–F98": 2.0, "F100–H99": 1.0, "O78–H101": 0.99, "F98–H99": 1.38, "F100–H101": 1.56}, "angles_deg": {"H99–F98–Hf55": 118, "F98–H99–F100": 166, "H101–F100–H99": 99, "F100–H101–O78": 159}, "imaginary_wavenumber_per_cm": 69, "stiff_vibrations_per_cm": [2664, 3268], "bonded_neighbours_Å": {"Hf55": "F97 1.91, F98 2.00, F72 2.11, F96 2.15, F70 2.19, F94 2.19, O81 2.13", "O78": "H101 0.99, Hf62 2.08, Hf79 2.20", "F98": "Hf55 2.00", "H99": "F100 1.00", "F100": "H99 1.00", "H101": "O78 0.99"}, "bader_charges_e": {"Hf55": 2.87, "O78": -1.37, "F98": -0.74, "H99": 0.75, "F100": -0.77, "H101": 0.67}, "gap_eV": {"r²SCAN+rVV10": 4.38, "HSE06-D3(BJ)": 5.49}, "dipole_e_Å": -0.71, "other_bonds_since_the_reactants": "O78–Hf84 parted"}, {"state": "the path's end", "is": "a minimum", "energy_eV": -1.52, "lengths_Å": {"Hf55–F98": 1.99, "F100–H99": 0.99, "O78–H101": 1.01, "F98–H99": 1.4, "F100–H101": 1.51}, "stiff_vibrations_per_cm": [2761, 3078], "bonded_neighbours_Å": {"Hf55": "F97 1.91, F98 1.99, F72 2.12, F96 2.18, F70 2.18, F94 2.22, O81 2.11", "O78": "H101 1.01, Hf62 2.12, Hf79 2.29, Hf84 2.40", "F98": "Hf55 1.99", "H99": "F100 0.99", "F100": "H99 0.99", "H101": "O78 1.01"}, "bader_charges_e": {"Hf55": 2.87, "O78": -1.39, "F98": -0.74, "H99": 0.76, "F100": -0.77, "H101": 0.68}, "gap_eV": {"r²SCAN+rVV10": 4.37, "HSE06-D3(BJ)": 5.48}, "dipole_e_Å": -0.75}, {"state": "the surface after the step", "is": "a minimum", "lengths_Å": {"Hf55–F98": 1.93, "O78–H101": 0.97}, "stiff_vibrations_per_cm": [3751], "bonded_neighbours_Å": {"Hf55": "F97 1.91, F98 1.93, F72 2.12, F96 2.21, F94 2.22, F70 2.24, O81 2.15", "O78": "H101 0.97, Hf62 2.16, Hf79 2.32, Hf84 2.45", "F98": "Hf55 1.93", "H101": "O78 0.97"}, "bader_charges_e": {"Hf55": 2.86, "O78": -1.35, "F98": -0.72, "H101": 0.63}, "gap_eV": {"r²SCAN+rVV10": 4.35, "HSE06-D3(BJ)": 5.46}, "band_edges_from_the_vacuum_eV": {"r²SCAN+rVV10": {"highest_filled": -7.5, "lowest_empty": -3.16}, "HSE06-D3(BJ)": {"highest_filled": -8.22, "lowest_empty": -2.77}}, "dipole_e_Å": -0.67}, {"state": "the leaving gas", "is": "a molecule of HF", "lengths_Å": {"F100–H99": 0.92}, "stiff_vibrations_per_cm": [4095], "bonded_neighbours_Å": {"H99": "F100 0.92", "F100": "H99 0.92"}, "bader_charges_e": {"H99": 0.72, "F100": -0.72}, "homo_lumo_gap_eV": {"r²SCAN+rVV10": 9.73, "HSE06-D3(BJ)": 10.74}}]}, "structures": {"about": "Positions in Å of the reacting groups and the atoms that hold them, with the vacuum along +z. The minima and saddles are r²SCAN+rVV10's. The slab is periodic in its plane, so two bonded atoms may be printed a cell apart.", "the path's start": "Hf55 4.65 5.49 16.68; Hf62 -0.73 5.13 14.59; F70 6.79 5.62 16.93; F72 5.26 3.53 16.76; O78 0.86 4.96 15.81; Hf79 1.91 3.27 15.10; O81 3.30 5.19 15.36; Hf84 1.84 6.89 15.53; F94 3.37 7.11 17.02; F96 5.49 7.07 15.62; F97 4.07 5.15 18.53; F98 1.72 5.09 19.08; H99 2.68 5.08 18.94; F100 0.88 6.84 17.63; H101 1.16 6.11 18.22", "saddle 1": "Hf55 4.62 5.53 16.74; Hf62 -0.76 5.12 14.59; F70 6.76 5.69 16.97; F72 5.24 3.57 16.76; O78 0.75 4.87 15.92; Hf79 1.90 3.26 15.13; O81 3.21 5.19 15.46; Hf84 1.88 6.93 15.50; F94 3.42 7.24 16.96; F96 5.46 7.03 15.56; F97 4.00 5.23 18.54; F98 1.59 4.22 18.81; H99 2.46 4.56 18.88; F100 0.97 6.53 17.51; H101 0.76 5.61 17.14", "saddle 2": "Hf55 4.57 5.52 16.82; Hf62 -0.77 5.10 14.64; F70 6.74 5.72 16.96; F72 5.17 3.57 16.88; O78 0.43 4.32 16.18; Hf79 1.90 3.21 15.12; O81 2.98 5.18 15.67; Hf84 1.95 7.07 15.58; F94 3.50 7.30 17.02; F96 5.36 6.82 15.43; F97 4.60 5.64 18.75; F98 2.38 4.58 18.54; H99 3.02 5.02 19.07; F100 0.88 6.56 17.17; H101 0.65 4.94 16.91", "saddle 3": "Hf55 4.59 5.53 17.04; Hf62 -0.80 5.12 14.58; F70 6.75 5.33 16.73; F72 5.11 3.48 17.00; O78 0.58 4.72 16.09; Hf79 1.94 3.27 15.14; O81 3.10 5.21 15.55; Hf84 2.01 6.98 15.42; F94 3.25 7.26 17.03; F96 5.43 6.99 15.69; F97 5.30 6.51 18.51; F98 3.21 4.92 18.34; H99 2.00 5.60 18.38; F100 1.12 6.01 18.18; H101 0.66 5.08 17.01", "the path's end": "Hf55 4.59 5.47 17.04; Hf62 -0.80 5.12 14.59; F70 6.74 5.32 16.73; F72 5.16 3.43 16.97; O78 0.73 4.98 16.04; Hf79 1.96 3.27 15.14; O81 3.22 5.18 15.47; Hf84 2.01 6.90 15.38; F94 3.06 7.08 17.11; F96 5.42 7.01 15.74; F97 5.27 6.55 18.47; F98 3.32 4.73 18.37; H99 1.94 4.85 18.58; F100 0.96 4.93 18.54; H101 0.70 4.97 17.05"}, "notes_on_the_results": {"doubts": ["The path's start lies 0.55 eV above the adsorbed complex. No path up to it was converged, so a higher saddle may lie there.", "In the adsorbed complex, from which the barrier counts, the gas is bonded to Hf73 and Hf74 and not to the reacting site. It binds there by 1.83 eV in r²SCAN+rVV10, so much of that value may be its release, and not the reaction's own barrier."]}, "run_times": ["search for the step's paths with the learned potential PET-MAD and D3(BJ) (101 atoms): 4,813 s on 16 vCPUs (AMD EPYC).", "starts for a second search with the learned potential PET-MAD and D3(BJ) (101 atoms): 387 s on 8 vCPUs (AMD EPYC).", "searches for saddles and their ends with a learned potential, and not DFT (101 atoms): 111 s on one shared H100.", "single points on a second search's paths with the learned potential PET-MAD and D3(BJ) (101 atoms): 271 s on 4 vCPUs (AMD EPYC).", "r²SCAN+rVV10 relaxation, with the learned potential PET-MAD choosing the steps, 9 runs (97 to 101 atoms): 46 to 177 s each on 16 vCPUs (AMD EPYC, AMD EPYC 9755, Intel Xeon, Intel Xeon 6975P-C).", "r²SCAN+rVV10 single point, with a search for lower electronic states, 17 runs (97 to 101 atoms): 95 to 200 s each on 16 vCPUs (AMD EPYC, AMD EPYC 9755, Intel Xeon, Intel Xeon 6975P-C).", "r²SCAN+rVV10 relaxation of a molecule in the DFT code, with the learned potential PET-MAD choosing the steps, 2 runs (2 atoms): 11 to 24 s each on 8 vCPUs (AMD EPYC).", "r²SCAN+rVV10 single point of a molecule in the DFT code, with a search for lower electronic states, 2 runs (2 atoms): 17 to 25 s each on 8 vCPUs (AMD EPYC).", "r²SCAN+rVV10 search for saddles and their ends in the DFT code, with the learned potential PET-MAD choosing the steps (101 atoms): 1,927 s on 16 vCPUs (AMD EPYC).", "rev-vdW-DF2 single point, with a search for lower electronic states, 3 runs (97 to 101 atoms): 51 to 100 s each on 16 vCPUs (AMD EPYC, AMD EPYC 9755).", "RPBE single point, with a search for lower electronic states, 3 runs (97 to 101 atoms): 64 to 71 s each on 16 vCPUs (AMD EPYC 9755, Intel Xeon).", "HSE06-D3(BJ) single point, with a search for lower electronic states, 2 runs (99 to 101 atoms): 20 to 25 s each on one H100.", "ωB97M-V single point, with a search for lower electronic states, 2 runs (99 to 101 atoms): 53 to 60 s each on one H100.", "rev-vdW-DF2 single point of a molecule in the DFT code, with a search for lower electronic states, 2 runs (2 atoms): 9 to 18 s each on 8 vCPUs (AMD EPYC).", "RPBE single point of a molecule in the DFT code, with a search for lower electronic states, 2 runs (2 atoms): 6 to 9 s each on 8 vCPUs (AMD EPYC).", "HSE06-D3(BJ) single point of a molecule in the DFT code, with a search for lower electronic states, 2 runs (2 atoms): 12 to 19 s each on 8 vCPUs (AMD EPYC).", "ωB97M-V single point of a molecule in the DFT code, with a search for lower electronic states, 2 runs (2 atoms): 30 to 40 s each on 8 vCPUs (AMD EPYC).", "HSE06-D3(BJ) single point, with a search for lower electronic states (97 atoms): 23 s on one H200.", "ωB97M-V single point, with a search for lower electronic states (97 atoms): 41 s on one H200.", "rev-vdW-DF2 single points on 6 structures in the DFT code, with a search for lower electronic states (101 atoms): 666 s on 16 vCPUs (AMD EPYC 9755).", "RPBE single points on 6 structures in the DFT code, with a search for lower electronic states (101 atoms): 378 s on 16 vCPUs (AMD EPYC 9755).", "HSE06-D3(BJ) single points on 6 structures in the DFT code, with a search for lower electronic states (101 atoms): 114 s on one H100.", "ωB97M-V single points on 6 structures in the DFT code, with a search for lower electronic states (101 atoms): 265 s on one H100.", "r²SCAN+rVV10 force constants by finite differences in the DFT code, 8 runs (97 to 101 atoms): 725 to 1,855 s each on 16 vCPUs (AMD EPYC, AMD EPYC 9755, Intel Xeon).", "r²SCAN+rVV10 force constants by finite differences in the DFT code, 2 runs (2 atoms): 25 to 32 s each on 8 vCPUs (AMD EPYC)."]}